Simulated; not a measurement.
{"formula": "MgIBr", "space_group": "P2_1/m", "property": "effective masses", "method": {"name": "r²SCAN+rVV10 without spin–orbit coupling or phonons, as the bare bands' conductivity masses, averaged over each edge's carriers at 300 K", "program": "The DFT code and BoltzTraP2 26.3.1", "known_error": "In our tests against HSE06 with spin–orbit coupling, r²SCAN's mean masses were 8% off for the electrons of 12 semiconductors and 13% off for the holes of nine, which were mostly too light."}, "notes": ["The layers lie in the bc plane.", "A carrier's mass is the harmonic mean over directions.", "The distance to the next band is the least at one k-point, among the states within 0.1 eV of the edge.", "Spin–orbit coupling on its heavy atoms can change the masses markedly.", "Values are capped at 50 mₑ. A heavier mass is only rough, and the interpolation's noise can make it far too light.", "The remaining notes are on the crystal's structure and ground state.", "The gap of a halide in r²SCAN+rVV10 is typically 25 to 35% too narrow, by our tests.", "With spin–orbit coupling a gap in r²SCAN+rVV10 is usually too narrow, so it needn't be nearer the real one than the gap without."], "structure": {"cell": {"a": 6.732, "b": 4.008, "c": 6.897, "beta": 92.33}, "sites": [["Mg", "2e", 0.0039, 0.25, 0.2409], ["I", "2e", 0.2521, 0.25, 0.5943], ["Br", "2e", 0.7817, 0.25, 0.9097]], "relaxed_in": "r²SCAN+rVV10", "starting_structure": "a calculated one from the Alexandria database"}, "values": {"electron_mass_mₑ": 0.31, "electron_masses_by_direction_mₑ": {"normal to the ab plane": 0.28, "along b": 0.28, "along a": 0.38}, "electron_mass_within_layers_mₑ": 0.28, "electron_density_of_states_mass_mₑ": 0.31, "effective_density_of_conduction_states_at_300_K_per_cm3": 4.2e+18, "conduction_bottom_at": "Γ", "distance_to_the_next_conduction_band_eV": 0.26, "hole_mass_mₑ": 0.82, "hole_masses_by_direction_mₑ": {"along b": 0.31, "along a": 2.5, "normal to the ab plane": "over 50"}, "hole_mass_within_layers_mₑ": 0.62, "hole_density_of_states_mass_mₑ": 2.5, "effective_density_of_valence_states_at_300_K_per_cm3": 9.9e+19, "valence_top_at": "Γ", "distance_to_the_next_valence_band_eV": 0.2}, "ground_state": {"method": "r²SCAN+rVV10", "program": "dft", "energy_above_hull_meV_per_atom": 13, "magnetic_order": "none"}, "notes_on_the_results": {"notes": ["Holes, whose edge lies at Γ: 0.31 mₑ along b, 2.45 along a and 79 normal to the ab plane, with a harmonic mean of 0.82. Within the layers the mass runs from 0.31 mₑ along b to 75 along c, with a harmonic mean of 0.62, or 0.61 with the heavier counted as 50. Their density-of-states mass, with all bands and valleys, is 2.50 mₑ. At the edge's own wavevector, the next band lies 0.31 eV lower. Among the states within 0.1 eV of the edge, that vertical distance falls to about 0.20 eV.", "The remaining notes are on the crystal's structure and ground state.", "The crystal's relaxation began in space group P-1 with 6 atoms in the primitive cell, and ended within 0.03 Å of the higher symmetry of space group P2_1/m."]}, "run_times": {"this_property": ["r²SCAN+rVV10 single point with band energies, 5 runs (6 atoms, 48 k-points): from 8 s (bands at 320 k-points) to 19 s (bands at 302 k-points) on 16 vCPUs (Intel Xeon), summing to 57 s.", "r²SCAN+rVV10 single point with band energies (6 atoms, 48 k-points, bands at 1 k-point): 13 s on 4 vCPUs (Intel Xeon).", "BoltzTraP2, band interpolation and Boltzmann transport (6 atoms, 4 bands, 673 irreducible k-points): 16 s on 4 vCPUs (Intel Xeon).", "Together these used 17 vCPU-minutes."]}}